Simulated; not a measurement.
{"formula": "Ba2AgInO4", "space_group": "P4/mmm", "property": "phonon spectrum", "method": {"name": "harmonic phonons by finite displacements in r²SCAN", "program": "Our DFT code for the forces and phonopy 4.13 for the interpolation, with our own scripts for the force constants and sums", "known_error": "In our tests of r²SCAN, 11 of 136 crystals with a measured structure had an imaginary mode, and in 7 crystals whose lowest mode was at 20i to 73i cm⁻¹, VASP's lay within 9 cm⁻¹ of it."}, "notes": ["The force constants are from frozen waves at 7 distinct wavevectors, on a superlattice that is at least 11 Å across.", "The LO–TO splitting is from Born charges and ε∞ found by perturbation theory in our DFT code with r²SCAN.", "The optical frequencies at Γ are without the shift of the longitudinal modes.", "The zone's boundary is listed only where a wave doubles the cell.", "The dispersion's lines are in the reciprocal axes of the conventional cell, and run from Γ up to the wave that doubles the primitive cell. A point with * is interpolated, which is least sure for the lowest branches, and can make a real mode imaginary. At ζ = 0 the longitudinal modes have their shift for that direction.", "A negative frequency is an imaginary one.", "The remaining notes are on the crystal's structure and ground state.", "r²SCAN puts Cu's and Ag's filled d levels too high, so such a compound's gap is typically 0.8 to 1.5 eV too narrow, and can close."], "caution": "Some of these results are doubtful; see the notes after them.", "values": {"has_imaginary_modes": true, "most_imaginary_frequency_cm-1": -40, "most_imaginary_at": "M", "highest_frequency_cm-1": 741, "optical_frequencies_at_gamma_cm-1": [69, 69, 71, 71, 115, 115, 122, 125, 125, 137, 160, 172, 172, 204, 229, 229, 305, 566, 589, 660, 660], "highest_longitudinal_frequency_at_gamma_cm-1": 691, "frequencies_at_zone_boundary_cm-1": {"M": [-40, 36, 36, 66, 66, 85, 85, 88, 115, 117, 117, 118, 152, 186, 186, 259, 259, 272, 272, 374, 489, 526, 558, 739], "A": [-40, 51, 51, 71, 71, 86, 86, 95, 112, 130, 141, 145, 145, 154, 154, 262, 262, 272, 272, 373, 489, 531, 546, 741], "Z": [17, 17, 66, 66, 73, 73, 78, 86, 86, 110, 135, 150, 150, 168, 168, 168, 204, 229, 229, 395, 588, 635, 660, 660], "R": [52, 65, 67, 70, 74, 92, 104, 107, 119, 134, 137, 159, 171, 189, 190, 236, 241, 245, 323, 349, 530, 558, 662, 696], "X": [61, 65, 66, 71, 71, 77, 86, 103, 111, 135, 138, 145, 171, 194, 215, 227, 241, 245, 319, 349, 539, 557, 662, 690]}, "dispersion_cm-1": {"(ζ, 0, 0)": {"ζ = 0": [0, 0, 0, 69, 69, 71, 87, 115, 115, 122, 125, 137, 149, 160, 172, 184, 204, 229, 305, 329, 566, 589, 660, 691], "ζ = 1/24*": [-2, 9, 17, 69, 69, 71, 87, 113, 116, 123, 126, 136, 151, 160, 173, 185, 205, 229, 305, 329, 566, 588, 660, 691], "ζ = 1/8*": [6, 26, 47, 69, 69, 72, 90, 104, 120, 125, 126, 131, 161, 166, 176, 189, 211, 231, 306, 331, 565, 580, 660, 693], "ζ = 1/4*": [27, 47, 67, 69, 70, 72, 92, 104, 123, 124, 130, 131, 165, 183, 200, 201, 222, 236, 309, 338, 560, 562, 661, 693], "ζ = 3/8*": [51, 61, 66, 71, 72, 72, 86, 112, 114, 130, 135, 141, 169, 191, 211, 226, 230, 242, 316, 346, 545, 559, 661, 691], "ζ = 1/2": [61, 65, 66, 71, 71, 77, 86, 103, 111, 135, 138, 145, 171, 194, 215, 227, 241, 245, 319, 349, 539, 557, 662, 690]}, "(ζ, ζ, 0)": {"ζ = 0": [0, 0, 0, 69, 69, 71, 87, 115, 115, 122, 125, 137, 149, 160, 172, 184, 204, 229, 305, 329, 566, 589, 660, 691], "ζ = 1/8*": [14, 39, 57, 68, 70, 71, 95, 103, 109, 125, 133, 135, 163, 166, 178, 200, 217, 224, 305, 338, 564, 573, 645, 705], "ζ = 1/4*": [41, 59, 64, 71, 73, 78, 100, 101, 104, 115, 134, 143, 165, 174, 196, 228, 232, 239, 298, 355, 548, 560, 597, 725], "ζ = 3/8*": [42, 51, 66, 69, 80, 86, 88, 94, 107, 112, 116, 121, 159, 179, 196, 254, 259, 259, 274, 369, 527, 532, 558, 736], "ζ = 1/2": [-40, 36, 36, 66, 66, 85, 85, 88, 115, 117, 117, 118, 152, 186, 186, 259, 259, 272, 272, 374, 489, 526, 558, 739]}, "(0, 0, ζ)": {"ζ = 0": [0, 0, 0, 69, 69, 71, 71, 115, 115, 124, 125, 125, 137, 172, 172, 175, 204, 229, 229, 395, 589, 633, 660, 660], "ζ = 1/8*": [5, 5, 26, 68, 68, 72, 72, 108, 108, 124, 132, 132, 136, 172, 172, 174, 204, 229, 229, 395, 589, 633, 660, 660], "ζ = 1/4*": [11, 11, 50, 67, 67, 72, 72, 97, 97, 121, 135, 141, 141, 171, 171, 172, 204, 229, 229, 395, 588, 634, 660, 660], "ζ = 3/8*": [15, 15, 66, 66, 69, 72, 72, 89, 89, 115, 135, 147, 147, 169, 169, 170, 204, 229, 229, 395, 588, 635, 660, 660], "ζ = 1/2": [17, 17, 66, 66, 73, 73, 78, 86, 86, 110, 135, 150, 150, 168, 168, 168, 204, 229, 229, 395, 588, 635, 660, 660]}}, "density_of_states": {"bin_width_cm-1": 40, "percent_of_modes": [1, 20, 18, 12, 11, 7, 6, 3, 3, 1, 0, 0, 0, 7, 3, 1, 2, 2, 2], "percent_imaginary": "<0.1"}, "mean_frequency_cm-1": null, "zero_point_energy_meV_per_atom": null, "vibrational_entropy_J_per_K_mol_atoms": null, "isochoric_heat_capacity_J_per_K_mol_atoms": null}, "structure": {"cell": {"a": 4.161, "c": 8.592}, "sites": [["Ag", "1a", 0, 0, 0], ["Ba", "2h", 0.5, 0.5, 0.2795], ["In", "1b", 0, 0, 0.5], ["O", "2e", 0, 0.5, 0.5], ["O", "2g", 0, 0, 0.2347]], "relaxed_in": "r²SCAN", "starting_structure": "a calculated one, made by putting other elements into a structure from the Materials Project or the Crystallography Open Database and relaxing it with the learned potential PET-OMat"}, "ground_state": {"method": "r²SCAN", "program": "our DFT code", "energy_above_hull_meV_per_atom": 14, "magnetic_order": "none"}, "notes_on_the_results": {"notes": ["There are imaginary modes at 2 of the 7 wavevectors that were calculated. The lowest calculated mode is 40i cm⁻¹ at M. It has 100% of its kinetic energy on O, and moves the atoms mostly perpendicular to c. O moves furthest. So the crystal would distort at 0 K, unless zero-point motion prevents it. Heat can make such a structure stable, which harmonic phonons can't show.", "The sums over the modes don't count as values, since they need every mode to be real. With every imaginary mode taken as a real one of the same size, the sums over the zone give a mean frequency of 226 cm⁻¹, a zero-point energy of 42.0 meV per atom, and at 298 K an entropy of 32.5 and a heat capacity of 21.8 J/(K·mol of atoms). The lowest gap in the spectrum runs from 395 to 489 cm⁻¹."]}, "run_times": {"this_property": ["Our DFT code, r²SCAN single point, 11 runs (8 atoms, 144 k-points): 12 to 21 s each on 4 vCPUs (AMD EPYC), summing to 3.4 min.", "Our DFT code, r²SCAN single point, 27 runs: from 7 s (16 atoms, 72 k-points) to 28 s (32 atoms, 36 k-points) on 16 vCPUs (AMD EPYC), summing to 7.2 min.", "Our DFT code, r²SCAN DFPT permittivity and Born charges with their ground state (8 atoms, 100 k-points, further k-points of its own for the field's response): 24 s on 4 vCPUs (AMD EPYC).", "phonopy, phonon spectrum and thermal properties from given force constants (8 atoms): 2 s on 4 vCPUs (AMD EPYC).", "phonopy, phonon density of states from given force constants (8 atoms): 2 s on 4 vCPUs (AMD EPYC).", "phonopy, phonon dispersion from given force constants (8 atoms): 2 s on 4 vCPUs (AMD EPYC).", "Together these used 2.2 vCPU-hours."]}}